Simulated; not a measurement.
{"formula": "NdBO3", "space_group": "P-1", "property": "large polarons", "method": {"name": "r²SCAN, by Fröhlich's model and Feynman's solution of it, from the band masses, the Born charges and the vibrations at Γ", "program": "our DFT code", "known_error": "In our tests on six simple semiconductors and halides, the electrons' coupling lay within 20% of the value that follows from measurements in five (listed by Devreese, arXiv:cond-mat/0004497) and was half of it in CuCl (whose measured phonon we took from memory), and holes, edges of d or f bands and compounds of Pb, Bi or Po weren't tested; none of those tests used our PAW files with 4f in the core."}, "notes": ["With 4f held in the core, the band edges are those of the other electrons, and the real crystal may have a 4f level between them.", "Masses are in electron masses, at the polar phonons' energy from each band edge, and α is the Fröhlich coupling. The model leaves out short-range forces, which can trap a carrier whatever its α.", "Here k is in the reciprocal vectors of the cell that is given.", "The remaining notes are on the crystal's structure and ground state.", "A real form can lie above another if it is made at high pressure or temperature. DFT can also misrank two forms, as r²SCAN puts rutile above anatase, and hcp Co above bcc.", "Nd is calculated as trivalent, with its 4f electrons held in the core, so their moment and levels are left out. Its PAW file is pslibrary's, regenerated with an added f projector that was set by agreement with VASP.", "The gap in r²SCAN is usually too narrow, but the 4f levels that are left out, above all Pr's and Tb's, can really lie inside a wide gap, and make the real one narrower still."], "caution": "Some of these results are doubtful; see the notes after them.", "structure": {"cell": {"a": 6.313, "b": 6.576, "c": 6.576, "alpha": 93.77, "beta": 107.98, "gamma": 107.18}, "sites": [["Nd", "2i", 0.0627, 0.3475, 0.2711], ["Nd", "2i", 0.4365, 0.215, 0.8093], ["B", "2i", 0.0233, 0.7864, 0.2423], ["B", "2i", 0.4954, 0.2742, 0.2745], ["O", "2i", 0.0265, 0.0268, 0.767], ["O", "2i", 0.0877, 0.3601, 0.6469], ["O", "2i", 0.1481, 0.7171, 0.1301], ["O", "2i", 0.3753, 0.8308, 0.799], ["O", "2i", 0.3794, 0.3843, 0.1284], ["O", "2i", 0.4629, 0.2705, 0.4684]], "relaxed_in": "r²SCAN", "starting_structure": "a measured one from the Crystallography Open Database"}, "values": {"electron_frohlich_coupling": null, "electron_polaron_binding_meV": null, "electron_polaron_mass_m_e": null, "hole_frohlich_coupling": 5.73, "hole_polaron_binding_meV": null, "hole_polaron_mass_m_e": null, "mean_longitudinal_polar_phonon_meV": 58}, "ground_state": {"method": "r²SCAN", "program": "our DFT code", "energy_above_hull_meV_per_atom": 6, "magnetic_order_without_4f_moments": "none"}, "notes_on_the_results": {"notes": ["ε∞ is 3.45 and ε₀ is 11.9, and 1/ε∞ − 1/ε₀, as a mean over directions, is 0.205. The longitudinal polar modes that screen most lie between 30 and 172 meV. One mean stands for them only roughly.", "Electrons, at the zone-boundary point k = (0.5, −0.5, 0): the conductivity mass is 2.0, and α uses ⟨√m⟩² = 2.2. Summed over the polar modes, α is 4.89, and with a mean phonon of 59 meV the length √(ħ/2mω) is 5.4 Å. The polaron is bound by 309 meV, and its mass is 12. With the band's anisotropy, the coupling is taken to add to the polaron's mass as α = 5.72 would in a round band. By direction and band, the masses run from about 1.3 to 6.4 or more, so one mass stands for them only roughly. The polaron's mass is unsure, since at so strong a coupling it rises steeply with any error in α, and the carrier may trap itself. None of these numbers for the electrons counts as a value, since in r²SCAN another valley at a point near k = (−0.36, 0.06, 0.54), or a flat stretch of the band, lies within 0.05 eV of their edge, and the model leaves that out.", "Holes, at Γ: the conductivity mass is 2.4, and α uses ⟨√m⟩² = 2.8. Summed over the polar modes, α is 5.73, and with a mean phonon of 56 meV the length √(ħ/2mω) is 5.0 Å. The polaron is bound by 356 meV, and its mass is 23. With the band's anisotropy, the coupling is taken to add to the polaron's mass as α = 6.43 would in a round band. By direction and band, the masses run from about 1.5 to 8.9 or more, so one mass stands for them only roughly. The polaron's binding and mass count as no value, since so strongly coupled a carrier may well trap itself and hop, which a large polaron's model doesn't describe.", "The remaining notes are on the crystal's structure and ground state.", "The crystal lies 6 meV per atom above another structure of this formula, a measured one (COD 7209470) in space group Pnma."]}, "run_times": {"this_property": ["Our DFT code, r²SCAN DFPT Γ-point phonons, permittivity and Born charges with their ground state (20 atoms, 48 k-points): 85 s on one H100 GPU.", "Our DFT code, r²SCAN single point with band energies, 3 runs (20 atoms, 48 k-points): from 6 s (bands at 15 k-points) to 16 s (bands at 189 k-points) on 16 vCPUs (Intel Xeon), summing to 32 s.", "Together these used 8.5 vCPU-minutes and 85 s of an H100."]}}